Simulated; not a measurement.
{"formula": "Sr4AgAu2", "space_group": "Cm", "property": "Mössbauer parameters", "of": {"nucleus": "197Au"}, "method": {"name": "r²SCAN", "program": "dft", "known_error": "Those of linear gold(I) were 11 to 38% too small, and those of square-planar gold(III) up to 1.9 mm/s off, most of all where the measured one is near zero."}, "notes": ["Spin–orbit coupling is left out, which can move the gradients at and beside Au. In our tests it moved some heavy elements' by next to nothing, and Bi's in Bi₂Se₃ by over half.", "The line was fitted to shifts from −1.47 to +2.45 mm/s, so one outside that range may be further off."], "values": {"sites": {"Au1": {"isomer_shift_mm_per_s": null, "quadrupole_splitting_mm_per_s": 0.89, "Vzz_1e21_V_per_m2": 8.18, "asymmetry": 0.42, "Vzz_axis": "at 88° to its shortest bond (to Au)"}, "Au2": {"isomer_shift_mm_per_s": null, "quadrupole_splitting_mm_per_s": -0.7, "Vzz_1e21_V_per_m2": -6.01, "asymmetry": 0.77, "Vzz_axis": "towards a neighbouring Sr"}, "Au3": {"isomer_shift_mm_per_s": null, "quadrupole_splitting_mm_per_s": 1.11, "Vzz_1e21_V_per_m2": 9.85, "asymmetry": 0.61, "Vzz_axis": "along c"}}}, "structure": {"cell": {"a": 12.499, "b": 9.565, "c": 8.493, "beta": 109.41}, "sites": [["Sr", "2a", 0, 0, 0], ["Sr", "2a", 0.0047, 0, 0.5102], ["Sr", "2a", 0.493, 0, 0.9951], ["Sr", "2a", 0.4983, 0, 0.5078], ["Sr", "4b", 0.2217, 0.2444, 0.8634], ["Sr", "4b", 0.2356, 0.2445, 0.3678], ["Ag", "2a", 0.7829, 0, 0.145], ["Ag", "2a", 0.7875, 0, 0.6449], ["Au", "2a", 0.2812, 0, 0.6412], ["Au", "2a", 0.2823, 0, 0.1439], ["Au", "4b", 0.4396, 0.2532, 0.7246]], "relaxed_in": "r²SCAN", "starting_structure": "a calculated one from the Alexandria database"}, "ground_state": {"method": "r²SCAN", "program": "dft", "energy_above_hull_meV_per_atom": 30, "magnetic_order": "none"}, "notes_on_the_results": {"notes": ["The parameters are for atoms at rest. Velocities are for the γ ray of 77.3 keV. The splitting has the sign of eQVzz, for the ground level's tabulated quadrupole moment Q of +547 mb (Stone, IAEA, INDC(NDS)-0833, 2021). A site's number counts its element's sites in the structure's order.", "At Au1 the isomer shift comes out as +6.72 mm/s.", "At Au2 the isomer shift comes out as +7.65 mm/s.", "At Au3 the isomer shift comes out as +6.63 mm/s.", "By Löwdin's projections in the DFT code, Au1's d orbitals hold 9.69 electrons, and dxy + dx²−y² − (dxz + dyz)/2 − dz² is 0.00, with z along the axis of Vzz; Au2's d orbitals hold 9.71 electrons, and dxy + dx²−y² − (dxz + dyz)/2 − dz² is 0.00, with z along the axis of Vzz; Au3's d orbitals hold 9.70 electrons, and dxy + dx²−y² − (dxz + dyz)/2 − dz² is 0.00, with z along the axis of Vzz. These counts move charge from anions to cations, so they compare only between sites with like neighbours, and to about 0.03 electron. A positive imbalance makes Vzz more positive, but uneven p orbitals, which aren't counted, often outweigh it.", "The isomer shift is against a source in Pt, from the density at the nucleus by a straight line that is fitted to the measured shifts of 12 sites. It misses those by nearly a fifth of their range, so the shift isn't given as a value."]}, "run_times": {"this_property": ["r²SCAN single point with electric field gradients (14 atoms, 400 k-points): 1.9 min on 16 vCPUs (Intel Xeon).", "r²SCAN single point with electric field gradients on a coarser k-mesh as a check (14 atoms, 192 k-points): 3.7 min on 4 vCPUs (Intel Xeon).", "r²SCAN single point (14 atoms, 192 k-points): 55 s on 16 vCPUs (AMD EPYC).", "Together these used 60 vCPU-minutes."]}}